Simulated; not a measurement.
{"film": "amorphous In–Ga–Zn oxide (In:Ga:Zn = 2:1:2)", "defect": "none", "method": "Plane-wave PAW DFT in VASP 6.6.1, with the potentials In_d, Ga_d_GW, Zn, O and H, at 450 eV, in a periodic amorphous cell of about 72 metal atoms, made self-consistent at the one k-point (¼, ¼, ¼). Each run begins with a rough one in PBEsol, which in a charged cell gives a BRMIX warning, as it starts from neutral atoms. Every run is a single point at a structure that r²SCAN relaxed in our DFT code, in a cell that a learned potential had quenched. r²SCAN and LAK are meta-GGAs, and HSE06 is a screened hybrid. A quadrupole coupling, as NMR sees it, is C_Q = eQV_zz/h, where V_zz is the largest principal value in size of the electric field gradient at the nucleus, with the atoms at rest and no spin. η is that tensor's asymmetry, from 0 to 1, and near 1 the sign of C_Q means little. Q is 2.85783 for ²H, −25.58 for ¹⁷O, 772 for ¹¹⁵In, 107 for ⁷¹Ga and 122 for ⁶⁷Zn, in mb (Pyykkö, Mol. Phys. 116, 1328, 2018), the last good to 8%. The cores are frozen, so their polarisation is left out. Semicore r²SCAN frees the s and p shells under the metals' d shells, with their _sv_GW potentials at 520 eV. In, Ga and Zn count as bonded to O within 2.65, 2.35 and 2.5 Å, and to H within 2.45, 2.2 and 2.25, and H to O within 1.3.", "film's_making": "The film is modelled by 7 cubic, periodic and stoichiometric cells of 161 atoms, with no surface and no hydrogen of their own. A learned potential cooled each from a melt, at 10 K/ps from 1,900 to 700 K, at no pressure. 1 more of this film's cells was dropped for beginning to crystallise. r²SCAN relaxed the cells to zero pressure, though a cube keeps a shear stress of about 1 GPa, and aged them: it put a vacancy (neutral, and +2) or a proton at each O, or a hydride beside each metal atom, relaxed, undid that and relaxed again, and kept any form that was over 0.04 eV lower with no O–O or metal–metal bond. A wider search can still find lower ones. A sputtered or ALD film isn't made so, and its structure may differ.", "known_errors": "Against PySCF's r²SCAN with all electrons in 11 small molecules, the gradients at In, Ga and Zn were on average 10 to 12% too small with the usual potentials, and 2 to 4% with semicore ones, which free the next s and p shells. With either they were about 4% too small at O, and 3% too large at H. In four cells of amorphous InGaZnO₄, semicore potentials raised In's by 10%, Ga's by 9% and Zn's by 4%. No value here is corrected for that. In five defects' cells with the usual potentials, a cutoff of 600 eV or four k-points moved an element's in r²SCAN by under 1% on average. No larger cell was tried, and no second code has repeated a film.", "lab_check": "Against seven measured couplings of Zn, Ga and O in crystalline oxides and hydroxides, r²SCAN's median miss was 20%, which misses our bar of 15%, LAK's 20% and HSE06's 18%. r²SCAN's were 20 to 26% too small at three Ga, 43% at the one Zn, and up to 17% too large at three O. With semicore potentials, which we tried afterwards, its median miss was 18%. We found none at In or H, or in a film.", "summary_of": "Quadrupole couplings", "density_g/cm³": 6.03, "cells": 7, "the mean size of ¹¹⁵In's C_Q over a cell's atoms, in MHz": {"values": 7, "mean": {"r²SCAN": 198, "LAK": 196, "HSE06": 209, "semicore r²SCAN": 216}, "standard_deviation": {"r²SCAN": 9, "LAK": 9, "HSE06": 10, "semicore r²SCAN": 9}, "least": {"r²SCAN": 189, "LAK": 187, "HSE06": 200, "semicore r²SCAN": 207}, "most": {"r²SCAN": 210, "LAK": 209, "HSE06": 223, "semicore r²SCAN": 228}}, "the mean size of ¹⁷O's C_Q over a cell's atoms, in MHz": {"values": 7, "mean": {"r²SCAN": 3.24, "LAK": 3.04, "HSE06": 3.4, "semicore r²SCAN": 3.24}, "standard_deviation": {"r²SCAN": 0.15, "LAK": 0.13, "HSE06": 0.15, "semicore r²SCAN": 0.15}, "least": {"r²SCAN": 3.04, "LAK": 2.86, "HSE06": 3.18, "semicore r²SCAN": 3.04}, "most": {"r²SCAN": 3.42, "LAK": 3.2, "HSE06": 3.58, "semicore r²SCAN": 3.42}}, "the mean size of ⁶⁷Zn's C_Q over a cell's atoms, in MHz": {"values": 7, "mean": {"r²SCAN": 20.7, "LAK": 21.0, "HSE06": 21.3, "semicore r²SCAN": 21.4}, "standard_deviation": {"r²SCAN": 1.8, "LAK": 1.9, "HSE06": 1.9, "semicore r²SCAN": 1.9}, "least": {"r²SCAN": 18.7, "LAK": 19.0, "HSE06": 19.2, "semicore r²SCAN": 19.2}, "most": {"r²SCAN": 24.0, "LAK": 24.4, "HSE06": 24.6, "semicore r²SCAN": 24.8}}, "the mean size of ⁷¹Ga's C_Q over a cell's atoms, in MHz": {"values": 7, "mean": {"r²SCAN": 16.5, "LAK": 16.5, "HSE06": 17.1, "semicore r²SCAN": 17.9}, "standard_deviation": {"r²SCAN": 1.0, "LAK": 1.0, "HSE06": 1.0, "semicore r²SCAN": 1.2}, "least": {"r²SCAN": 15.6, "LAK": 15.6, "HSE06": 16.1, "semicore r²SCAN": 16.8}, "most": {"r²SCAN": 18.4, "LAK": 18.5, "HSE06": 19.1, "semicore r²SCAN": 20.2}}}